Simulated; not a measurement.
{"formula": "MgTi2O2(PO4)2", "space_group": "P2_1/c", "property": "surface energy and band edges", "of": {"face": "(1 0 -1)", "termination": "O, with O at 0.40 Å, O at 0.93 Å, half a plane of P at 1.06 Å, O at 1.83 Å, O at 2.01 Å and Ti at 2.48 Å beneath it as cut"}, "method": {"name": "r²SCAN on a slab, with HSE06 for the band edges that are marked so", "program": "dft", "known_error": "In our tests on ten faces, ionisation energies were on average 0.4 eV off in HSE06 and 0.8 in r²SCAN, and up to 1.1 and 1.7 too low (MgO), and seven faces' affinities 0.3 and 0.4 eV off on average, and up to 0.9 and 1.2; the surface energy is untested."}, "notes": ["The band edges are the crystal's own, and leave out the face's states in the gap.", "The cut isn't flat, but goes round some atoms.", "The cut breaks 11.0 Ti–O (1.90 to 2.20 Å) and 7.3 Mg–O (2.06 to 2.07 Å) bonds per nm², for the two new faces together.", "The slab is bare and stoichiometric. A learned potential (PET-OMat) chose its cut and starting positions, from which r²SCAN relaxed it, with its middle held. A reconstruction may have been missed.", "The remaining notes are on the crystal's structure and ground state.", "In a wide-gap oxide of Ti, V, Nb, Ta, Mo or W, the gap in r²SCAN is typically 0 to 15% below the measured edge of absorption, by our tests."], "caution": "Some of these results are doubtful; see the notes after them.", "values": {"surface_energy_J_per_m2": 1.29, "ionisation_energy_eV": 9.61, "electron_affinity_eV": 5.91, "ionisation_energy_hse06_eV": 10.51, "electron_affinity_hse06_eV": 5.45, "gap_at_face_eV": 2.25, "filled_surface_states_above_valence_top_eV": 1.23, "empty_surface_states_below_conduction_bottom_eV": 0.21, "tensile_surface_stress_averaged_over_directions_N_per_m": 0.7, "outer_atoms_move_out_from_slab_middle_A": {"O": 0.29}}, "structure": {"cell": {"a": 7.36, "b": 7.404, "c": 7.323, "beta": 119.47}, "sites": [["Mg", "2a", 0, 0, 0], ["Ti", "4e", 0.2665, 0.2225, 0.793], ["P", "4e", 0.2444, 0.6216, 0.9947], ["O", "4e", 0.0593, 0.7481, 0.4134], ["O", "4e", 0.2139, 0.0034, 0.3136], ["O", "4e", 0.2313, 0.1607, 1.0015], ["O", "4e", 0.2592, 0.5083, 0.1768], ["O", "4e", 0.443, 0.7336, 0.0716]], "relaxed_in": "r²SCAN", "starting_structure": "a calculated one from the Materials Project", "slab": {"atoms": 90, "thickness_A": 19.0, "surface_cell": {"a": 7.4, "b": 7.4, "gamma": 90.0}}}, "ground_state": {"method": "r²SCAN", "program": "dft", "energy_above_hull_meV_per_atom": 0, "magnetic_order": "none"}, "notes_on_the_results": {"notes": ["Relaxing forms new Ti–O bonds of 1.86 Å in place of severed ones.", "It moves O atoms by up to 2.5 Å, so the values are of a face that has rearranged, and may no longer end as it was cut.", "The surface stress isn't converged with thickness: a thinner slab gives 1.0 N/m."]}, "run_times": {"this_property": ["The learned potential PET-OMat, first guess at the structure, which DFT may not use (30 atoms): 10 s on 4 vCPUs (AMD EPYC).", "The learned potential PET-OMat, screening and relaxations of candidate slabs, 3 runs (at most 128 atoms): from 4.2 min (1 face) to 22 min (14 faces) on 16 vCPUs (AMD EPYC), summing to 36 min.", "r²SCAN relaxation in a fixed cell, 6 runs (9 k-points, cell with vacuum): from 34 s (60 atoms, 7 steps) to 89 s (90 atoms, 10 steps) on 16 vCPUs (AMD EPYC), summing to 4.8 min.", "r²SCAN single point, 6 runs (9 k-points, cell with vacuum): from 14 s (60 atoms) to 35 s (90 atoms) on 16 vCPUs (AMD EPYC), summing to 2.5 min.", "r²SCAN single point, 6 runs: from 17 s (30 atoms, 36 k-points) to 44 s (60 atoms, 4 k-points, cell with vacuum) on 4 vCPUs (AMD EPYC), summing to 2.9 min.", "r²SCAN single point with band energies, 3 runs (90 atoms, 9 k-points, bands at 16 k-points, cell with vacuum): 61 to 65 s each on 16 vCPUs (AMD EPYC), summing to 3.2 min.", "r²SCAN single point with band energies, 2 runs (30 atoms, bands at 1 k-point): 13 s (20 k-points) and 13 s (3×3×3 k-mesh) on 4 vCPUs (AMD EPYC).", "HSE06 single point with band energies (30 atoms, 20 k-points, bands at 3 k-points): 28 s on 16 vCPUs (AMD EPYC).", "HSE06 single point, 3 runs (60 atoms, 4 k-points, cell with vacuum): 53 to 59 s each on 16 vCPUs (AMD EPYC), summing to 2.8 min.", "Together these used 13 vCPU-hours.", "These runs were for 3 cuts of its faces together."]}}